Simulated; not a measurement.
{"formula": "NiPd(BO3)2", "space_group": "R-3", "property": "Bader charges", "method": {"name": "r²SCAN+U (U = 2.4 eV on Ni), with Bader's analysis of the density", "program": "our DFT code", "known_error": "In our tests on over 100 crystals, our DFT code's and VASP's mean charges of an element differed by 0.01 e in the median, and by about 0.3 e at most, in perchlorates, where our DFT code's match a calculation with all the electrons."}, "notes": ["A Bader charge is not an oxidation state: in a salt it's usually smaller, and in an alloy it also counts how the atoms share the space.", "Our own script averages the atoms' charges, and gives any maximum of the density on a bond between two like atoms of a non-metal or metalloid to those atoms.", "The remaining notes are on the crystal's structure and ground state.", "In our tests on oxides of divalent Mn or Ni, the gap in r²SCAN with a U was mostly too narrow, by up to 1.8 eV.", "r²SCAN+U can choose the wrong magnetic order, or give one to a crystal that really has none."], "values": {"mean_charges_e": {"Ni": 1.44, "Pd": 1.59, "B": 2.42, "O": -1.31}, "mean_basin_volumes_Å3": {"Ni": 8.6, "Pd": 10.7, "B": 1.5, "O": 11.3}}, "structure": {"cell": {"a": 4.63, "c": 14.526}, "sites": [["Ni", "3a", 0, 0, 0], ["Pd", "3b", 0, 0, 0.5], ["B", "6c", 0, 0, 0.2454], ["O", "18f", 0.003, 0.298, 0.2477]], "relaxed_in": "r²SCAN+U (U = 2.4 eV on Ni)", "starting_structure": "a guess, made by putting other elements into another crystal's structure, and relaxing or resizing it with learned potentials"}, "ground_state": {"method": "r²SCAN+U", "program": "our DFT code", "energy_above_hull_meV_per_atom": 0, "magnetic_order": "antiferromagnetic"}, "run_times": {"this_property": ["Our DFT code, r²SCAN+U single point with Bader charges (20 atoms, 256 k-points, spin-polarised): 42 s on 16 vCPUs (AMD EPYC)."]}}